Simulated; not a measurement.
{"formula": "Ce2H2ICl3", "space_group": "P3m1", "property": "relaxed structure and formation energy", "method": {"name": "r²SCAN+rVV10", "program": "dft", "known_error": "On layered crystals in our tests, it missed measured formation enthalpies by 0.08 eV per atom and volumes by 1.9% on average. Its competing phases and elements may have used any of our builds. Put on one zero, their energies agreed within 0.13 meV per atom in nine of ten, but about one magnetic run in fifty ended in another state."}, "notes": ["A learned potential took the relaxation's first steps, and DFT finished it. No distortion of lower symmetry was looked for, except any that an order of spins or orbitals brings, so the crystal may be unstable against one.", "The values with spin–orbit coupling rest on a further run, with no atom moved and the spins started along c. All the others leave it out.", "The hull is built from a list of measured and predicted phases of these elements, in the same method. Most of those were relaxed by a learned potential and then loosely by DFT, which in a few left the potential's cell as it was.", "The formation energy leaves out zero-point energy, which matters with so much hydrogen.", "A label such as Ce1 counts that element's sites, in the structure's order.", "The formation energy is relative to fcc Ce, H₂ molecules, solid I₂ and Cl₂ molecules.", "Our list of phases has no other structure of this formula, so none was compared.", "r²SCAN leaves the 4f electron of trivalent Ce at the Fermi level, which can make an insulator a metal. A partly filled 4f shell has several states in r²SCAN, and a calculation can end in one that is up to 0.1 eV per atom above the lowest.", "Beside the open 4f shell of trivalent Ce, Eu or Yb, the gap in r²SCAN+rVV10 usually opens at the 4f levels, and was 4 to 8 times too narrow in our tests on five oxides.", "r²SCAN+rVV10 can choose the wrong magnetic order, or give one to a crystal that really has none.", "The moment on Ce is the spin alone, without the orbital moment, which opposes the spin and is usually larger."], "caution": "Some of these results are doubtful; see the notes after them.", "values": {"formation_energy_eV_per_atom": -1.908, "energy_above_hull_meV_per_atom": 4, "cohesive_energy_eV_per_atom": 4.25, "band_gap_eV": 0.54, "density_g_per_cm3": 4.53, "volume_Å3_per_atom": 23.63, "magnetic_order": "ferromagnetic", "kind_of_order_is_decided_in_this_method": false, "net_moment_μB_per_formula_unit": 2.0, "formation_energy_with_spin_orbit_eV_per_atom": -1.903, "band_gap_with_spin_orbit_eV": 0.48, "dimensions_of_bonding": 2, "is_polar": true, "nearest_neighbours_Å": {"Ce–H": 2.32, "Ce–Cl": 2.89, "H–I": 3.18}, "neighbours": {"Ce1": "3 H at 2.32 Å, 3 Cl at 2.89 Å and 3 I at 3.22 Å", "Ce2": "3 H at 2.32 Å and 6 Cl at 2.91 Å", "H1 and H2": "3 Ce at 2.32 Å", "I": "3 H at 3.18 Å and 3 Ce at 3.22 Å", "Cl1, Cl2 and Cl3": "3 Ce at 2.89 to 2.91 Å"}, "lowest_mixture_of_other_formulas": [{"formula": "CeHCl2", "space_group": "P6_3/mmc", "share_of_atoms": 0.75, "formation_energy_eV_per_atom": -2.076, "structure_is_from": "OQMD"}, {"formula": "CeHI2", "space_group": "P6_3/mmc", "share_of_atoms": 0.25, "formation_energy_eV_per_atom": -1.418, "structure_is_from": "OQMD"}], "energy_above_that_mixture_meV_per_atom": 4}, "structure": {"cell": {"a": 4.021, "c": 13.504}, "sites": [["Ce", "1a", 0, 0, 0], ["Ce", "1a", 0, 0, 0.4694], ["H", "1b", "1/3", "2/3", 0.4694], ["H", "1c", "2/3", "1/3", 0.9956], ["I", "1b", "1/3", "2/3", 0.8349], ["Cl", "1b", "1/3", "2/3", 0.1279], ["Cl", "1c", "2/3", "1/3", 0.3397], ["Cl", "1c", "2/3", "1/3", 0.5991]], "relaxed_in": "r²SCAN+rVV10", "before_relaxation": {"source": "a calculated one from the Open Quantum Materials Database", "space_group": "P3m1", "cell": {"a": 4.064, "c": 13.918}, "sites": [["Ce", "1a", 0, 0, 0], ["Ce", "1a", 0, 0, 0.4801], ["H", "1b", "1/3", "2/3", 0.4811], ["H", "1c", "2/3", "1/3", 0.995], ["I", "1b", "1/3", "2/3", 0.8387], ["Cl", "1b", "1/3", "2/3", 0.1261], ["Cl", "1c", "2/3", "1/3", 0.3524], ["Cl", "1c", "2/3", "1/3", 0.608]]}}, "notes_on_the_results": {"notes": ["Through its 3 H, 3 I and 3 Cl, Ce1 shares faces with 6 Ce. Through its 3 H and 6 Cl, Ce2 shares faces with 6 Ce.", "The strongest bonds, judged by their lengths, form layers, and the shortest contact between those is Cl–Cl at 3.68 Å.", "The magnetic order is undecided, since no other order was obtained on this structure.", "A distortion to a lower symmetry shifts atoms by up to 0.01 Å, which is averaged out in the structure that is given.", "Whether the band gap is direct is left open, since the calculated cell, of 32 atoms, is nearly 4 copies of a smaller one, whose bands it folds together."]}, "run_times": {"relaxation_and_ground_state": ["The learned potential PET-MAD, first guess at the structure, which DFT may not use (8 atoms): 11 s on 4 vCPUs (Intel Xeon).", "r²SCAN+rVV10 single point, 7 runs (spin-polarised): from 86 s (8 atoms, 96 k-points, light settings) to 5.0 min (8 atoms, 288 k-points) on 4 vCPUs (Intel Xeon), summing to 17 min.", "r²SCAN+rVV10 single point, 11 runs (spin-polarised): from 36 s (16 atoms, 36 k-points, light settings) to 3.6 min (32 atoms, 24 k-points, light settings) on 16 vCPUs, summing to 16 min.", "r²SCAN+rVV10 relaxation, 7 runs (spin-polarised): from 84 s (8 atoms, 225 k-points, 6 steps) to 8.9 min (16 atoms, 96 k-points, 4 steps) on 16 vCPUs, summing to 30 min.", "r²SCAN+rVV10 relaxation, 6 runs (32 atoms, spin-polarised): from 48 min (30 k-points, 6 steps) to 2.1 h (72 k-points, 4 steps) on 32 vCPUs (Intel Xeon), summing to 7.8 h.", "r²SCAN+rVV10 single point (8 atoms, 72 k-points, light settings): 10 s on 4 vCPUs (Intel Xeon).", "r²SCAN+rVV10 single point, with its SCF unconverged (16 atoms, 36 k-points, spin-polarised, light settings): 1.7 min on 16 vCPUs (AMD EPYC).", "r²SCAN+rVV10 relaxation, with its SCF unconverged, 7 runs (spin-polarised): from 2.6 min (16 atoms, 60 k-points) to 16 min (32 atoms, 72 k-points) on 16 vCPUs, summing to 68 min.", "r²SCAN+rVV10 single point with band energies, with its SCF unconverged, 3 runs (32 atoms, spin-polarised): from 11 min (18 k-points, bands at 21 k-points) to 1.7 h (72 k-points, bands at 21 k-points) on 16 vCPUs, summing to 2.1 h.", "r²SCAN+rVV10 single point with band energies, 3 runs (32 atoms, spin-polarised): from 27 min (18 k-points, bands at 21 k-points) to 91 min (72 k-points, bands at 86 k-points) on 16 vCPUs, summing to 2.7 h.", "r²SCAN+rVV10+SOC single point with band energies, with its SCF unconverged, 2 runs (32 atoms, 18 k-points, bands at 21 k-points): 73 min to 2.0 h each on 16 vCPUs (Intel Xeon).", "r²SCAN+rVV10+SOC single point with band energies (32 atoms, 18 k-points, bands at 21 k-points): 2.0 h on 32 vCPUs (AMD EPYC).", "Together these used 473 vCPU-hours."]}}